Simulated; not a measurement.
{"formula": "LuCr4Al8", "space_group": "I4/mmm", "property": "surface energy and work function", "of": {"face": "(1 0 0)", "terminations": ["LuAl4, with Al at 1.37 Å beneath it as cut", "Al, with Al at 0.64 Å and 4 Cr at 0.87 Å beneath it as cut"]}, "method": {"name": "r²SCAN on a slab", "program": "dft", "known_error": "In our r²SCAN tests on four faces of Fe and Ni, work functions were 0.25 to 1.0 eV too low, and Fe's mean surface energy matched measurement; other magnets' are untested."}, "notes": ["The slab was started in the crystal's magnetic order, and no other was tried at the face.", "The surface stress is rough: in our test on one face of a metal, it went from 0.8 to 1.9 N/m with the mesh and the thickness.", "The moments are sizes, for each element's outermost atoms, however deep those lie. Each is within a sphere whose radius is about 0.4 of its atom's shortest bond, so a change in that bond at the face changes the value by that alone.", "The cut breaks 23.7 Al–Al (2.73 to 3.23 Å), 17.3 Cr–Al (2.60 to 2.73 Å), 8.6 Lu–Cr (3.42 Å) and 6.5 Lu–Al (3.11 to 3.27 Å) bonds per nm², for the two new faces together.", "The slab's two sides differ, so its energy and stress are their means, and any pair of numbers is in the order of the terminations.", "The slab is bare and stoichiometric. A learned potential (PET-OMat) chose its cut and starting positions, from which r²SCAN relaxed it, with its middle held. A reconstruction may have been missed, and no other thickness was tried.", "The remaining notes are on the crystal's structure and ground state.", "r²SCAN puts the magnetic metals Cr, Fe and Co too low in energy beside many of their compounds, so one that has been made can seem unstable, most of all where that element is among its competing phases.", "r²SCAN can give a metal moments that are too large, or that the real one lacks, and can choose the wrong order."], "structure": {"cell": {"a": 8.958, "c": 5.175}, "sites": [["Lu", "2a", 0, 0, 0], ["Cr", "8f", 0.25, 0.25, 0.25], ["Al", "8i", 0.3475, 0, 0], ["Al", "8j", 0.2759, 0.5, 0]], "relaxed_in": "r²SCAN", "starting_structure": "a calculated one from the Materials Project", "slab": {"atoms": 52, "thickness_A": 17.9, "surface_cell": {"a": 5.17, "b": 8.96, "gamma": 90.0}}}, "values": {"mean_surface_energy_J_per_m2": 1.51, "work_function_eV": [4.37, 4.57], "mean_tensile_surface_stress_averaged_over_directions_N_per_m": 0.9, "outer_atoms_move_out_from_slab_middle_A": [{"Al": 0.06, "Lu": -0.17}, {"Al": -0.09}], "moment_within_spheres_of_topmost_atoms_μB": [{"Cr": 2.83}, {"Cr": 3.14}], "their_moment_within_spheres_in_the_crystal_μB": [{"Cr": 2.84}, {"Cr": 2.84}]}, "ground_state": {"method": "r²SCAN", "program": "dft", "energy_above_hull_meV_per_atom": 8, "magnetic_order": "antiferromagnetic"}, "run_times": {"this_property": ["The learned potential PET-OMat, first guess at the structure, which DFT may not use (26 atoms): 9 s on 4 vCPUs (AMD EPYC).", "The learned potential PET-OMat, screening and relaxations of candidate slabs, 4 runs: from 40 s (at most 96 atoms, 1 face) to 3.9 min (at most 173 atoms, 6 faces) on 16 vCPUs, summing to 8.2 min.", "r²SCAN relaxation in a fixed cell, 5 runs (spin-polarised, cell with vacuum): from 67 s (52 atoms, 21 k-points, 6 steps) to 4.8 min (78 atoms, 20 k-points, 5 steps) on 16 vCPUs (AMD EPYC), summing to 13 min.", "r²SCAN single point, 8 runs (spin-polarised): from 61 s (26 atoms, 616 k-points) to 5.2 min (78 atoms, 42 k-points, cell with vacuum) on 16 vCPUs (AMD EPYC), summing to 20 min.", "Together these used 11 vCPU-hours.", "These runs were for 5 cuts of its faces together."]}}